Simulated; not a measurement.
{"formula": "ZnSb2F8", "space_group": "C2/m", "property": "Seebeck coefficient against doping and temperature", "of": {"carriers": "electrons"}, "method": {"name": "Boltzmann equation at a constant relaxation time, on HSE06's bands with spin–orbit coupling, as our own script fitted them to its levels and r²SCAN's", "program": "The DFT code and BoltzTraP2 26.3.1", "known_error": "In our only tests with gaps over 1 eV in r²SCAN, on three oxides and TiCoSb, whose gaps reach 2.2 eV, it fell short of all 14 measured coefficients, typically by a third."}, "notes": ["BoltzTraP2 interpolated the bands from 395 k-points that symmetry leaves distinct, and misses further points near the edges by about 1 meV.", "Each mass is that of one parabolic band with as many electrons and the same conductivity or Seebeck coefficient.", "The values without an axis are for grains of all orientations side by side. In so low a symmetry the axes are the conductivity's principal ones, which are found anew at each doping and temperature.", "While one sign of carrier conducts, the coefficient depends on how the relaxation time changes with energy, and not on its length. The second set of values has scattering in proportion to the density of states, which in doped crystals missed measurements by more, nearly always falling short, and sometimes had the wrong sign.", "Doping only moves the Fermi level in the static crystal's bands, which is crude at 10²¹ per cm³. Phonon drag and polarons are left out, and whether the crystal can be so doped or so heated isn't calculated.", "The remaining notes are on the crystal's structure and ground state.", "The gap of a halide in r²SCAN+rVV10 is typically 25 to 35% too narrow, by our tests."], "caution": "Some of these results are doubtful; see the notes after them.", "structure": {"cell": {"a": 9.212, "b": 6.92, "c": 5.092, "beta": 107.15}, "sites": [["Zn", "2a", 0, 0, 0], ["Sb", "4i", 0.337, 0, 0.688], ["F", "4i", 0.1293, 0, 0.7305], ["F", "4i", 0.3919, 0, 0.0964], ["F", "8j", 0.142, 0.1985, 0.229]], "relaxed_in": "r²SCAN+rVV10", "starting_structure": "a calculated one from the Alexandria database"}, "values": {"net_doping_per_cm3": [1e+18, 1e+19, 1e+20, 1e+21], "seebeck_coefficient_microvolt_per_K": {"300 K": [-608, -411, -225, -98], "600 K": [-723, -525, -330, -154], "900 K": [-773, -574, -377, -186]}, "seebeck_coefficient_with_scattering_by_density_of_states_microvolt_per_K": {"300 K": [-534, -337, -152, -31], "600 K": [-638, -440, -247, -91], "900 K": [-706, -507, -312, -137]}, "seebeck_coefficient_by_axis_microvolt_per_K": {"best conducting": {"300 K": [-606, -409, -222, -91], "600 K": [-716, -518, -323, -146], "900 K": [-765, -566, -369, -178]}, "second": {"300 K": [-604, -407, -221, -94], "600 K": [-717, -519, -324, -148], "900 K": [-768, -569, -372, -182]}, "third": {"300 K": [-630, -434, -252, -136], "600 K": [-767, -569, -373, -188], "900 K": [-809, -611, -413, -216]}}, "conductivity_over_relaxation_time_1e18_per_ohm_m_s": {"300 K": [0.025, 0.25, 2.4, 21], "600 K": [0.021, 0.21, 2.0, 18], "900 K": [0.017, 0.17, 1.7, 16]}, "conductivity_over_relaxation_time_by_axis_1e18_per_ohm_m_s": {"best conducting": {"300 K": [0.041, 0.41, 4.0, 33], "600 K": [0.033, 0.33, 3.2, 28], "900 K": [0.027, 0.27, 2.6, 24]}, "second": {"300 K": [0.026, 0.26, 2.6, 21], "600 K": [0.021, 0.21, 2.1, 18], "900 K": [0.017, 0.17, 1.7, 15]}, "third": {"300 K": [0.0071, 0.071, 0.71, 8.4], "600 K": [0.008, 0.08, 0.81, 8.6], "900 K": [0.0082, 0.082, 0.82, 8.3]}}, "fermi_level_above_the_conduction_band_bottom_eV": {"300 K": [-0.12, -0.06, 0.01, 0.12], "600 K": [-0.3, -0.18, -0.06, 0.09], "900 K": [-0.51, -0.33, -0.15, 0.05]}, "conductivity_mass_in_electron_masses": {"300 K": [1.1, 1.1, 1.2, 1.4], "600 K": [1.4, 1.4, 1.4, 1.6], "900 K": [1.6, 1.6, 1.6, 1.8]}, "seebeck_mass_in_electron_masses": {"300 K": [2.4, 2.4, 2.6, 3.5], "600 K": [3.0, 3.0, 3.0, 3.2], "900 K": [2.9, 2.9, 2.9, 2.8]}, "highest_power_factor_over_relaxation_time_1e10_W_per_m_K2_s": {"300 K": 20, "600 K": 43, "900 K": 55}, "doping_at_that_power_factor_per_cm3": {"300 K": 1e+21, "600 K": 1e+21, "900 K": 1e+21}, "seebeck_coefficient_at_that_power_factor_microvolt_per_K": {"300 K": -100, "600 K": -156, "900 K": -186}, "gap_of_these_bands_eV": 5.73}, "ground_state": {"method": "r²SCAN+rVV10", "program": "dft", "energy_above_hull_meV_per_atom": 24, "magnetic_order": "none"}, "notes_on_the_results": {"notes": ["The bands are r²SCAN's, corrected by a fit to HSE06's own levels at 44 k-points. Near the edges the fit misses a point that is left out of it by about 2 meV, on average.", "The bands have a gap of 5.73 eV, against a gap of 4.80 eV in r²SCAN with spin–orbit coupling.", "Within 0.3 eV of their bottom, the conduction bands have minima at a point near k = (0.01, 0.54, 0) (2 valleys). Here k is in the reciprocal axes of the conventional cell. Valleys with a barrier of under 15 meV between them count as one.", "The highest power factor is sought among the dopings of 10¹⁷ to 10²¹ per cm³ that give the coefficient the carriers' own sign, and leave the Fermi level within 0.5 eV of the gap. At 900 K it is still rising at one of those limits."]}, "run_times": {"this_property": ["r²SCAN single point, 2 runs (11 atoms): 4 s (60 k-points) and 18 s (256 k-points) on 4 vCPUs (Intel Xeon).", "r²SCAN single point with band energies, 3 runs (11 atoms, 60 k-points): from 10 s (bands at 15 k-points) to 13 s (bands at 38 k-points) on 4 vCPUs (Intel Xeon), summing to 36 s.", "r²SCAN+SOC single point with band energies, 8 runs (11 atoms, 60 k-points): from 7 s (bands at 19 k-points) to 23 s (bands at 100 k-points) on 16 vCPUs (AMD EPYC), summing to 1.8 min.", "Gaussian-process model of a hybrid's correction to the bands, 3 runs: 1 to 2 s each on 4 vCPUs (AMD EPYC), summing to 4 s.", "HSE06+SOC single point with band energies, 2 runs (11 atoms, 30 k-points, light settings): 45 s (bands at 14 k-points) and 49 s (bands at 18 k-points) on 16 vCPUs (AMD EPYC).", "BoltzTraP2, band interpolation and Boltzmann transport (11 atoms, 5 bands, 395 irreducible k-points): 6 s on 4 vCPUs (AMD EPYC).", "BoltzTraP2, band interpolation and search for valleys (11 atoms, 5 bands, 395 irreducible k-points): 4 s on 4 vCPUs (AMD EPYC).", "Together these used 58 vCPU-minutes."]}}